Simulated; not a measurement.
{"formula": "Ti5Ni4Ir", "space_group": "P4/mmm", "property": "magnetic moments under pressure", "method": {"name": "r²SCAN, from cells of slightly less and more volume with the shape and atoms relaxed, at 0 K", "program": "dft", "known_error": "In our tests of r²SCAN on three strongly magnetic metals, the net moment's fall with pressure was within 12% of the measured one in two of them, but three times too small in YFe₂, and in 29 crystals whose d ln m/d ln V was 1 or more, another meta-GGA found no magnetic order in half, and typically differed by a factor of two in the rest."}, "notes": ["The values leave out spin–orbit coupling.", "The remaining notes are on the crystal's structure and ground state.", "r²SCAN can give a metal moments that are too large, or that the real one lacks, and can choose the wrong order."], "caution": "The crystal's structure or ground state is in some doubt; see the notes after the results.", "values": {"log_moment_slope_with_log_volume": 3.83, "hydrostatic_bulk_modulus_GPa": 170}, "structure": {"cell": {"a": 2.963, "c": 15.661}, "sites": [["Ti", "1a", 0, 0, 0], ["Ti", "2g", 0, 0, 0.1976], ["Ti", "2g", 0, 0, 0.3932], ["Ni", "2h", 0.5, 0.5, 0.089], ["Ni", "2h", 0.5, 0.5, 0.3059], ["Ir", "1d", 0.5, 0.5, 0.5]], "relaxed_in": "r²SCAN", "starting_structure": "a calculated one from the Alexandria database"}, "ground_state": {"method": "r²SCAN", "program": "dft", "energy_above_hull_meV_per_atom": 67, "magnetic_order": "antiferromagnetic", "kind_of_order_is_decided_in_this_method": false}, "notes_on_the_results": {"notes": ["With 2% less and more volume (steps of 0.02 in ln V), and the shape and atoms relaxed, in the same magnetic order, the pressure changes by +3.54 and −3.25 GPa, which is a bulk modulus of 170 GPa. Each 1% of volume changes a by 0.33% and c by 0.35%.", "The integral of the spin density's size, which is 0.18 μB per atom, changes by −8.16% when squeezed and by +7.16% when stretched, so d ln m/d ln V is 3.83.", "The remaining notes are on the crystal's structure and ground state.", "The magnetic order is undecided, since the lowest states are too close to rank with confidence."]}, "run_times": {"this_property": ["r²SCAN relaxation in a fixed cell, 5 runs (10 atoms, 676 k-points, spin-polarised): from 44 s (3 steps) to 2.1 min (4 steps) on 16 vCPUs (Intel Xeon), summing to 7.3 min."]}}